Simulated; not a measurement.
{"formula": "AgIrF6", "space_group": "I-4m2", "property": "refractive index and optical absorption", "method": {"name": "r²SCAN by independent particles, moved to HSE06's gap, without excitons, local fields, phonons or spin–orbit coupling", "program": "dft", "known_error": "In our test on PbTe, whose gap spin–orbit coupling nearly closes, this method falsely made it a solar cell of 28% efficiency."}, "notes": ["Spin–orbit coupling, which is left out, may change the gap and this spectrum.", "The onsets share the error of HSE06's gap. In our one test on a magnet of a 4d or 5d metal HSE06's gap was about 2 eV wider than the measured one, and in 44 magnetic insulators of 3d metals it missed by 0.7 eV on average.", "The remaining notes are on the crystal's structure and ground state.", "The ground state's two gaps alone don't show whether spin–orbit coupling has inverted the bands.", "With spin–orbit coupling a gap in r²SCAN is usually too narrow, unless the bands are inverted, so it needn't be nearer the real one than the gap without.", "The magnetic orders were compared without spin–orbit coupling, which is strong on Ir, and can change which is lowest.", "r²SCAN can choose the wrong magnetic order, or give one to a crystal that really has none."], "caution": "Some of these results are doubtful; see the notes after them.", "values": {"refractive_index_at_long_wavelengths": 1.75, "electronic_permittivity": 3.06, "refractive_index_at_589_nm": 1.84, "refractive_index_at_589_nm_by_polarisation": {"across c": 1.83, "along c": 1.87}, "birefringence_at_long_wavelengths": 0.056, "birefringence_at_589_nm": 0.041, "abbe_number": null, "onset_of_direct_absorption_at_1_per_μm_eV": 2.47, "onset_above_band_gap_eV": 0.47, "onset_of_direct_absorption_at_10_per_μm_eV": 2.97, "direct_absorption_at_589_nm_per_μm": 0.11, "efficiency_of_an_ideal_solar_cell_0.5_μm_thick_by_direct_absorption_percent": 11.1}, "structure": {"cell": {"a": 6.16, "c": 6.326}, "sites": [["Ag", "2a", 0, 0, 0], ["Ir", "2c", 0, 0.5, 0.25], ["F", "4f", 0, 0.5, 0.541], ["F", "8h", 0.2197, 0.7197, 0.25]], "relaxed_in": "r²SCAN", "starting_structure": "a calculated one from the Open Quantum Materials Database"}, "ground_state": {"method": "r²SCAN", "program": "dft", "energy_above_hull_meV_per_atom": 56, "magnetic_order": "antiferromagnetic"}, "notes_on_the_results": {"notes": ["Spin–orbit coupling takes much of r²SCAN's gap, so this spectrum, which lacks it, may be far from the real one.", "Every transition is moved up by 1.51 eV, which makes the least direct gap 2.10 eV, as in HSE06. The band gap in HSE06 is 2.00 eV, and without phonons nothing is absorbed between the two.", "The transition across r²SCAN's least direct gap is forbidden or nearly so: its Kane energy 2|p|²/m is under 0.01 eV. No transition at that point up to 3.0 eV higher has a mean Kane energy of 1 eV.", "Direct absorption that is under 1 per μm, but can still matter in a thick piece, begins at the least direct gap of 2.10 eV.", "The polarisations' onsets lie close together: their spread, from where one reaches 1 per μm to where all do, is 0.05 eV.", "Up to 9 eV, the mean ε₂, smoothed by 0.1 eV, has peaks of 1.3 at 3.4 eV, 5.2 at 5.6 eV, 0.99 at 6.4 eV and 1.3 at 6.7 eV.", "Light of 589 nm lies above the direct gap, so the index there is the real part of a complex one, which we haven't tested and which can change fast with the wavelength. The mean index rises by 0.1173 from 656 to 486 nm, for an Abbe number of 7.2, which doesn't count, since the crystal absorbs at or near those wavelengths.", "Sunlight (AM1.5G) offers 14.5 mA/cm² above the band gap of 2.00 eV, of which a film 500 nm thick on a mirror, with no reflection at its front, absorbs 7.2 by direct transitions. With only the radiative loss of a perfect absorber with that gap, a film's efficiency would be 11.1%. That is as uncertain as the absorption near the edge.", "The shift exceeds the gap that it corrects, so the strength of the absorption near the edge is uncertain. Where that absorption is strong, the index is uncertain too, even at long wavelengths. In a magnet one shift for all transitions is crude, and those within an ion's own shell, which colour many such crystals, are missing. If p, d or f levels of Ir form a band edge, spin–orbit coupling mixes them, which can brighten a weak or forbidden transition, though not one that parity forbids.", "The remaining notes are on the crystal's structure and ground state.", "The crystal's relaxation began in space group F-43m with 8 atoms in the primitive cell, and didn't keep that symmetry.", "The crystal lies 56 meV per atom above another structure of this formula, one from OQMD in space group R-3.", "Without a U, the gap in r²SCAN of a compound with moments on an open d shell can be several times too narrow."]}, "run_times": {"this_property": ["HSE06 single point (16 atoms, 32 k-points, spin-polarised): 35 s on 16 vCPUs (Intel Xeon).", "r²SCAN single point with independent-particle optics (16 atoms, 150 k-points, 75-point k-mesh for the optics, 139 bands, k·p interpolation between the k-points, spin-polarised): 2.7 min on 4 vCPUs (Intel Xeon).", "r²SCAN single point with independent-particle optics (16 atoms, 150 k-points, 1 k-point for the optics, 32 empty bands, spin-polarised): 2.3 min on 4 vCPUs (Intel Xeon).", "Together these used 29 vCPU-minutes."]}}